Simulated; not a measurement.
{"material": "amorphous SiO₂/largely crystalline HfO₂ with an oxide layer of 50% In and 50% Sc", "family": "dipole layers between amorphous silica and largely crystalline hafnia", "design": {"dopant": "In", "codopant": "Sc", "share": 50}, "added_cations_1e14_per_cm2": {"In": 3.63, "Sc": 3.63}, "method": "Learned potentials made this structure. NEP89 quenched the two films, and PET-MAD relaxed them, and then, with every mass set to 25 u, melted the middle of the stack at 5000 K, held it at 3200 K for 4.5 ps, cooled it to 1400 K in 9 ps and then to 100 K, and relaxed it. r²SCAN at 500 eV (PAW, Γ point, dipole correction) then relaxed it for up to 12 steps, towards 0.12 eV/Å. Atoms tagged 0 stayed where the potentials put them, and those tagged 2 moved as one body. The undoped stacks' and crystalline oxides' values were calculated beforehand in the DFT code, with the same PAW files. A threshold shift is the vacuum step of a blank, which is the same stack with a layer of HfO₂, less this stack's.", "check_against_measurements": "This method missed its check: for six elements, differences between mean shifts were 0.32 V off, where 0.25 was allowed and predicting no change gives 0.44. That supports a large change's direction, and not its size. The other quantities are unchecked. No measured shift was compared for In. Measured with Sc alone, in other stacks: −0.05 V for a whole film of its oxide, with fixed charge taken out (Adachi et al., ECS Transactions 11(4), 157, 2007).", "limits": "There is no silicon channel, gate metal or fixed charge, and the layer was put at the interface by hand. The potentials have no explicit long-range electrostatics. PET-MAD's energies favour large dipoles more than r²SCAN's do, so it probably exaggerates differences between layers. The slab's free faces can set its gap. The melt's height is fixed by an assumed volume for each oxide, which the added thickness mostly repeats.", "note": "This is one small glass. Its step scatters from glass to glass by 0.6 to 1.2 V, depending on the layer, so only the mean of many is a prediction. A state's shares are as the DFT code divides it among the atoms, and another division would give other shares.", "zero_of_the_shifts": "The blank only adds HfO₂ to HfO₂, which should shift nothing, yet its vacuum step lies 0.26 ± 0.05 V from that of the stack with no layer, for an unknown cause. So the zero of these shifts is unsure by about that much, and those from the blank were mostly more negative than the measured ones. This layer's mean shift is negative from the blank and positive from the stack with no layer, so the calculation doesn't show which way it moves a threshold.", "threshold_shift_of_all_cells_V": {"mean": -0.08, "standard_error": 0.066, "cells": 127, "mean_from_the_stack_with_no_layer": 0.192}, "r2SCAN": {"vacuum_step_hafnia_less_silica_eV": -1.714, "slab_gap_eV": 2.978, "highest_filled_state_shares": {"O": 0.95, "Si": 0.04, "Hf": 0.0, "Sc": 0.01, "In": 0.0}, "lowest_empty_state_shares": {"O": 0.53, "Si": 0.0, "Hf": 0.13, "Sc": 0.02, "In": 0.32}, "threshold_shift_V": 0.037, "largest_force_left_eV_per_angstrom": 0.117, "dopants": {"In": {"effective_coordination_number": 5.2, "oxygen_bond_angstrom": 2.156, "share_of_its_oxygens_on_Si": 0.28, "share_of_its_oxygens_on_Hf": 0.83}, "Sc": {"effective_coordination_number": 4.52, "oxygen_bond_angstrom": 2.052, "share_of_its_oxygens_on_Si": 0.53, "share_of_its_oxygens_on_Hf": 0.58}}, "Si_O_Si_bridges": 40, "oxygens_on_one_Si": 16, "O_O_bonds": 0}, "structure_from_the_learned_potentials": {"cell_angstrom": [10.5, 10.5, 29.0], "elements": "O O O O Si O O Si Si Si O O Si O O O O Si Si O O O O O Si Si O Si O O O O O Si Si Si O Si Si Si Si O O O O O O Si O O O O O O O O O O Si Si Si O O Si O O Si O O O Si O O O Hf O O Hf O O O Hf O O Hf O Hf Hf O O O O Hf Hf Hf O O O Hf Hf O O O O O O O Hf Hf Hf Hf O O Hf Hf O O O O Hf O O Hf Hf O Hf O Hf O O O Hf O O O O O O Hf O O O O O O O Sc In O O O O O O Sc O Sc O O In Sc In In O", "tags": "01001011111001110110111010011010100000000111001001101010000100000110111021211212122221222112111221122222221111111222111112112112121212122222121111111111111111111111", "positions_angstrom": [[6.782, 2.084, 7.612], [9.936, 6.856, 10.377], [2.41, 1.189, 8.41], [6.141, 0.869, 5.373], [8.164, 4.925, 14.805], [6.708, 7.78, 6.641], [8.29, 2.912, 11.609], [0.114, 0.245, 11.52], [9.467, 3.762, 12.289], [4.054, 3.019, 13.121], [0.157, 3.366, 13.34], [4.824, 8.987, 5.494], [7.979, 6.825, 7.059], [3.87, 4.581, 12.669], [4.389, 6.081, 10.306], [2.892, 3.474, 18.203], [10.348, 5.186, 8.294], [2.539, 0.349, 9.811], [9.868, 5.304, 9.838], [9.706, 1.882, 8.015], [1.448, 0.882, 10.866], [0.478, 9.42, 14.632], [10.367, 4.325, 11.004], [5.014, 4.557, 7.81], [5.29, 0.792, 11.309], [10.426, 5.354, 6.679], [1.465, 5.712, 6.227], [1.356, 2.728, 14.165], [2.207, 9.323, 9.388], [2.702, 5.34, 8.505], [10.125, 0.977, 12.832], [10.083, 3.88, 6.123], [2.436, 8.071, 13.212], [9.359, 0.531, 8.849], [7.016, 2.098, 6.0], [4.957, 0.007, 6.101], [5.346, 5.989, 5.551], [6.513, 0.741, 8.47], [1.21, 9.049, 8.133], [5.143, 7.518, 6.161], [9.977, 2.309, 6.469], [8.169, 5.339, 9.846], [0.353, 9.182, 11.96], [8.672, 4.798, 13.3], [9.336, 6.486, 6.184], [7.905, 10.429, 8.488], [3.942, 0.364, 10.562], [2.366, 6.455, 7.378], [0.948, 1.643, 6.134], [5.914, 10.213, 12.269], [6.244, 1.262, 10.011], [7.331, 5.355, 7.248], [0.039, 7.133, 13.818], [8.602, 1.874, 5.66], [4.623, 3.628, 9.993], [1.222, 7.476, 7.923], [6.362, 3.542, 5.6], [3.753, 7.246, 7.024], [2.174, 0.802, 6.814], [8.354, 7.074, 9.945], [5.979, 4.816, 6.529], [10.334, 9.829, 8.408], [5.356, 10.391, 7.698], [4.13, 4.898, 9.126], [1.809, 9.721, 6.786], [7.342, 7.851, 10.838], [4.863, 5.643, 11.826], [3.577, 0.885, 5.993], [9.441, 0.55, 10.441], [7.832, 6.51, 15.065], [0.895, 8.413, 13.293], [8.545, 7.534, 8.379], [7.57, 5.75, 21.801], [10.434, 0.878, 17.536], [2.318, 6.869, 22.097], [1.409, 9.41, 18.251], [0.765, 5.581, 18.873], [9.32, 1.618, 22.099], [6.135, 0.289, 16.273], [7.568, 8.276, 21.609], [1.944, 3.779, 15.272], [4.068, 4.285, 23.197], [4.06, 3.029, 21.614], [5.819, 8.242, 23.56], [2.318, 1.62, 22.099], [10.058, 3.396, 18.236], [5.821, 6.868, 22.092], [4.068, 9.534, 23.195], [2.321, 5.435, 23.627], [4.678, 7.809, 17.667], [5.382, 8.311, 15.189], [0.566, 8.276, 21.611], [7.816, 0.067, 17.319], [0.535, 7.587, 19.009], [3.983, 1.722, 18.717], [5.822, 5.434, 23.621], [0.567, 3.026, 21.616], [5.815, 7.248, 20.018], [3.621, 3.894, 16.301], [5.82, 1.618, 22.097], [9.32, 2.99, 23.569], [2.316, 8.242, 23.567], [5.819, 0.182, 23.624], [2.32, 0.184, 23.625], [4.068, 0.503, 21.805], [7.568, 3.026, 21.613], [10.292, 7.233, 17.1], [9.406, 7.776, 15.306], [7.59, 2.759, 19.493], [9.728, 2.544, 16.473], [4.136, 8.27, 19.518], [2.858, 8.94, 15.778], [4.204, 10.145, 18.798], [0.569, 9.531, 23.196], [7.57, 9.53, 23.194], [9.32, 0.181, 23.626], [2.594, 2.271, 13.215], [8.255, 8.898, 13.82], [2.412, 7.354, 19.887], [1.457, 10.298, 16.358], [9.303, 6.855, 19.956], [7.57, 0.501, 21.807], [4.528, 9.577, 16.678], [0.28, 0.287, 19.416], [9.318, 8.239, 23.563], [7.655, 7.989, 19.466], [4.223, 5.727, 15.857], [7.571, 4.284, 23.194], [7.601, 4.558, 18.992], [9.318, 5.433, 23.623], [6.3, 4.951, 11.841], [0.57, 4.282, 23.2], [2.075, 1.55, 19.838], [5.818, 2.993, 23.565], [9.516, 9.262, 19.304], [0.57, 0.499, 21.806], [0.571, 5.748, 21.807], [2.318, 2.993, 23.571], [9.321, 6.867, 22.094], [4.06, 8.278, 21.611], [9.284, 1.563, 20.01], [4.068, 5.752, 21.806], [9.008, 9.562, 16.183], [6.82, 4.239, 15.355], [3.139, 0.812, 16.848], [7.864, 2.065, 17.574], [3.738, 7.384, 14.464], [9.234, 5.418, 18.021], [0.716, 1.598, 15.241], [7.616, 6.975, 17.714], [5.108, 2.186, 12.187], [8.326, 1.669, 15.225], [9.328, 4.497, 15.909], [6.885, 9.64, 18.716], [6.69, 3.587, 10.595], [5.07, 2.742, 17.255], [6.34, 2.346, 15.734], [4.592, 2.901, 14.68], [4.988, 6.974, 12.81], [6.621, 8.35, 12.701], [9.15, 0.114, 14.219], [6.06, 6.635, 16.407], [1.212, 3.675, 19.469], [5.748, 1.925, 19.832]]}, "structure_after_r2SCAN": {"cell_angstrom": [10.5, 10.5, 29.0], "elements": "O O O O Si O O Si Si Si O O Si O O O O Si Si O O O O O Si Si O Si O O O O O Si Si Si O Si Si Si Si O O O O O O Si O O O O O O O O O O Si Si Si O O Si O O Si O O O Si O O O Hf O O Hf O O O Hf O O Hf O Hf Hf O O O O Hf Hf Hf O O O Hf Hf O O O O O O O Hf Hf Hf Hf O O Hf Hf O O O O Hf O O Hf Hf O Hf O Hf O O O Hf O O O O O O Hf O O O O O O O Sc In O O O O O O Sc O Sc O O In Sc In In O", "tags": "01001011111001110110111010011010100000000111001001101010000100000110111021211212122221222112111221122222221111111222111112112112121212122222121111111111111111111111", "positions_angstrom": [[6.782, 2.084, 7.612], [9.947, 6.859, 10.376], [2.41, 1.189, 8.41], [6.141, 0.869, 5.373], [8.038, 5.524, 14.459], [6.708, 7.78, 6.641], [8.148, 3.009, 11.781], [0.141, 0.465, 11.445], [9.335, 3.962, 12.27], [3.998, 3.314, 12.882], [-0.064, 3.733, 13.495], [4.824, 8.987, 5.494], [7.979, 6.825, 7.059], [3.751, 4.864, 12.446], [4.494, 6.18, 10.144], [2.92, 4.086, 17.872], [10.348, 5.186, 8.294], [2.574, 0.34, 9.779], [9.845, 5.32, 9.819], [9.706, 1.882, 8.015], [1.503, 0.966, 10.782], [0.446, 9.745, 14.5], [10.298, 4.282, 10.962], [5.014, 4.557, 7.81], [5.274, 0.908, 11.279], [10.426, 5.354, 6.679], [1.465, 5.712, 6.227], [1.322, 3.037, 13.947], [2.215, 9.316, 9.386], [2.702, 5.34, 8.505], [10.365, 1.376, 12.707], [10.083, 3.88, 6.123], [2.241, 8.219, 13.051], [9.359, 0.531, 8.849], [7.016, 2.098, 6.0], [4.957, 0.007, 6.101], [5.346, 5.989, 5.551], [6.513, 0.741, 8.47], [1.21, 9.049, 8.133], [5.143, 7.518, 6.161], [9.977, 2.309, 6.469], [8.145, 5.379, 9.861], [0.187, 9.402, 11.884], [8.595, 5.228, 12.996], [9.336, 6.486, 6.184], [7.905, 10.429, 8.488], [3.968, 0.373, 10.534], [2.366, 6.455, 7.378], [0.948, 1.643, 6.134], [5.887, 10.389, 12.294], [6.245, 1.323, 9.989], [7.331, 5.355, 7.248], [-0.201, 7.46, 13.816], [8.602, 1.874, 5.66], [4.561, 3.649, 10.019], [1.222, 7.476, 7.923], [6.362, 3.542, 5.6], [3.753, 7.246, 7.024], [2.174, 0.802, 6.814], [8.363, 7.117, 9.964], [5.979, 4.816, 6.529], [10.334, 9.829, 8.408], [5.356, 10.391, 7.698], [4.13, 4.898, 9.126], [1.809, 9.721, 6.786], [7.391, 7.923, 10.881], [4.845, 5.894, 11.721], [3.577, 0.885, 5.993], [9.419, 0.731, 10.421], [7.613, 7.109, 14.542], [0.725, 8.643, 13.221], [8.545, 7.534, 8.379], [7.57, 6.48, 21.454], [10.282, 1.529, 17.251], [2.318, 7.599, 21.751], [1.435, 10.093, 18.038], [0.784, 6.256, 18.674], [9.32, 2.347, 21.752], [6.264, 0.889, 16.04], [7.567, 9.006, 21.262], [1.878, 4.113, 15.061], [4.068, 5.015, 22.851], [4.06, 3.758, 21.268], [5.818, 8.971, 23.214], [2.317, 2.35, 21.752], [10.201, 4.09, 17.786], [5.82, 7.597, 21.746], [4.067, 10.264, 22.849], [2.32, 6.165, 23.281], [4.749, 8.441, 17.331], [5.418, 8.854, 14.852], [0.565, 9.005, 21.265], [7.986, 0.801, 17.156], [0.558, 8.281, 18.786], [4.008, 2.327, 18.391], [5.821, 6.163, 23.274], [0.566, 3.756, 21.27], [5.841, 7.908, 19.662], [3.615, 4.407, 15.985], [5.819, 2.348, 21.751], [9.319, 3.72, 23.222], [2.316, 8.972, 23.22], [5.818, 0.912, 23.277], [2.319, 0.914, 23.278], [4.068, 1.233, 21.458], [7.568, 3.755, 21.266], [10.383, 7.91, 16.909], [9.211, 8.318, 15.242], [7.552, 3.512, 19.138], [9.808, 3.244, 16.044], [4.157, 8.916, 19.167], [2.927, 9.514, 15.456], [4.265, 10.769, 18.466], [0.568, 10.261, 22.849], [7.569, 10.26, 22.847], [9.319, 0.91, 23.279], [2.506, 2.621, 12.946], [8.289, 9.449, 13.678], [2.444, 8.012, 19.581], [1.488, 10.759, 16.092], [9.286, 7.552, 19.628], [7.569, 1.231, 21.46], [4.629, 10.206, 16.317], [0.256, 1.01, 19.093], [9.317, 8.969, 23.217], [7.651, 8.644, 19.081], [4.149, 6.273, 15.586], [7.57, 5.014, 22.847], [7.64, 5.327, 18.651], [9.317, 6.163, 23.276], [6.215, 5.081, 11.849], [0.569, 5.012, 22.854], [2.084, 2.232, 19.51], [5.817, 3.723, 23.219], [9.5, 9.974, 19.004], [0.569, 1.229, 21.459], [0.57, 6.478, 21.46], [2.317, 3.722, 23.224], [9.32, 7.596, 21.747], [4.06, 9.008, 21.264], [9.248, 2.321, 19.656], [4.067, 6.482, 21.459], [9.005, 10.192, 15.976], [6.719, 4.839, 15.085], [3.17, 1.361, 16.526], [7.874, 2.839, 17.237], [3.706, 7.879, 14.224], [9.337, 6.069, 17.71], [0.737, 1.925, 15.034], [7.739, 7.738, 17.166], [5.061, 2.342, 12.098], [8.374, 2.278, 14.944], [9.195, 5.236, 15.618], [6.936, 10.345, 18.466], [6.618, 3.686, 10.637], [5.085, 3.32, 16.957], [6.384, 2.895, 15.444], [4.54, 3.302, 14.434], [4.944, 7.251, 12.641], [6.684, 8.559, 12.732], [9.172, 0.632, 14.046], [6.021, 7.161, 16.094], [1.265, 4.341, 19.129], [5.754, 2.62, 19.515]]}, "run_times": ["melt and quench of 2 cells with the learned potential PET-MAD, 64 runs (164 atoms): 2,557 to 7,213 s each on 4 vCPUs (AMD EPYC, Intel Xeon).", "r²SCAN relaxation, 128 runs (164 atoms): 101 to 719 s each on 16 vCPUs (AMD EPYC, Intel Xeon).", "HSE06 single point, 4 runs (164 atoms): 594 to 761 s each on 16 vCPUs (AMD EPYC, Intel Xeon)."]}